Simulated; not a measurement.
{"formula": "PdPoBr2", "space_group": "P2_1/m", "property": "spin–orbit splittings at the band edges", "method": {"name": "r²SCAN with spin–orbit coupling", "program": "dft", "known_error": "In our tests on 11 semiconductors with no atom heavier than tellurium, r²SCAN's split-off energies were typically 5% under the measured ones (in Carrier and Wei, arXiv:cond-mat/0403409), while its gaps are usually too narrow, and its spin splittings have had only one test against measurement (Sakano et al., arXiv:1205.3005)."}, "notes": ["The bands, and so the gap, were made self-consistent with spin–orbit coupling, with no atom moved.", "The crystal has an inversion, which with time reversal keeps every level twofold, so no band's spins are split.", "Coordinates of k are in the reciprocal axes of the conventional cell.", "The remaining notes are on the crystal's structure and ground state.", "Nearly all the compounds of Po from which the hull is built are copies of like elements' compounds, so a missing competing phase is likelier than usual."], "caution": "Some of these results are doubtful; see the notes after them.", "structure": {"cell": {"a": 6.889, "b": 3.97, "c": 8.483, "beta": 110.74}, "sites": [["Pd", "2e", 0.2308, 0.25, 0.4799], ["Po", "2e", 0.512, 0.25, 0.3302], ["Br", "2e", 0.0294, 0.25, 0.6889], ["Br", "2e", 0.7089, 0.25, 0.9338]], "relaxed_in": "r²SCAN+rVV10", "starting_structure": "a guess, made by putting other elements into another crystal's structure, with its cell estimated from like compounds, by learned potentials and a fit to DFT's volumes"}, "values": {"r²SCAN_gap_without_the_coupling_eV": 0.62, "r²SCAN_gap_with_the_coupling_eV": 0.56, "valence_top_at": "Γ", "conduction_bottom_at": "near k = (0.42, 0.2, 0.09)", "valence_spin_splitting_meV": 0, "valence_spin_splitting_coefficient_α_eV_Å": 0, "conduction_spin_splitting_meV": 0, "conduction_spin_splitting_coefficient_α_eV_Å": 0}, "ground_state": {"method": "r²SCAN+rVV10", "program": "dft", "energy_above_hull_meV_per_atom": 0, "magnetic_order": "none"}, "notes_on_the_results": {"notes": ["In so narrow a gap the coupling may have inverted the bands, which this calculation doesn't check.", "Without the coupling, neither edge is a threefold level that lies clear of the other bands, so no split-off energy is given.", "The remaining notes are on the crystal's structure and ground state.", "The crystal's relaxation began in space group P-1 with 8 atoms in the primitive cell, and ended within 0.03 Å of the higher symmetry of space group P2_1/m.", "In our tests on compounds of Rh, Ir, Pd, Pt or Au with oxygen or a halogen, so narrow a gap in r²SCAN+rVV10 was typically 45 to 65% narrower than HSE06's, which may itself be too wide."]}, "run_times": {"this_property": ["r²SCAN single point (8 atoms, 54 k-points): 15 s on 4 vCPUs (Intel Xeon).", "r²SCAN single point (8 atoms, 192 k-points): 12 s on 16 vCPUs (Intel Xeon).", "r²SCAN single point with band energies, 2 runs (8 atoms, 112 k-points): 16 s (bands at 93 k-points) and 20 s (bands at 302 k-points) on 16 vCPUs (Intel Xeon).", "r²SCAN single point with band energies (8 atoms, 112 k-points, bands at 34 k-points): 37 s on 4 vCPUs (Intel Xeon).", "r²SCAN+SOC single point with band energies (8 atoms, 72 k-points, with a search for the band edges over many further k-points): 14 min on 16 vCPUs (Intel Xeon).", "Together these used 4.0 vCPU-hours."]}}